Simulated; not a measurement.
{"formula": "GdCoB4", "space_group": "Pbam", "property": "altermagnetism and spin splitting", "method": {"name": "r²SCAN", "program": "dft", "known_error": "Its classing of a given order agreed with a second analysis for all 137 antiferromagnets in our tests, so it is as sure as the calculated order and structure."}, "notes": ["The remaining notes are on the crystal's structure and ground state.", "A real form can lie above another if it is made at high pressure or temperature. DFT can also misrank two forms, as r²SCAN puts rutile above anatase, and hcp Co above bcc.", "r²SCAN puts the magnetic metals Cr, Fe and Co too low in energy beside many of their compounds, so one that has been made can seem unstable, most of all where that element is among its competing phases.", "r²SCAN can give a metal moments that are too large, or that the real one lacks, and can choose the wrong order."], "values": {"is_altermagnet": false, "largest_spin_moment_within_a_sphere_μB": 6.92, "best_other_order_less_best_altermagnet_meV_per_magnetic_atom": -21}, "structure": {"cell": {"a": 5.917, "b": 11.464, "c": 3.423}, "sites": [["Gd", "4g", 0.126, 0.1507, 0], ["Co", "4g", 0.1318, 0.4122, 0], ["B", "4h", 0.023, 0.6897, 0.5], ["B", "4h", 0.1123, 0.5461, 0.5], ["B", "4h", 0.1397, 0.9673, 0.5], ["B", "4h", 0.2199, 0.8165, 0.5]], "relaxed_in": "r²SCAN", "starting_structure": "a calculated one from the Materials Project"}, "ground_state": {"method": "r²SCAN", "program": "dft", "energy_above_hull_meV_per_atom": 19, "magnetic_order": "antiferromagnetic"}, "notes_on_the_results": {"notes": ["In the calculated order, Co spins are parallel out to 2.55 Å, and opposed in all of the Co–Co pairs at 3.42 Å and in all at 4.27 Å. In the calculated order, Gd spins are opposed in all of the Gd–Gd pairs at 3.42 Å and in all at 3.73 Å. The real crystal's pattern can be another.", "It isn't an altermagnet, since a translation takes one spin's atoms to the other's, which makes the two spins' bands the same at every k-point. Of the orders that were searched, the best altermagnet lies 21 meV per Gd or Co atom higher. That compares the best order of each sort on the structure and k-points of the search's rougher runs, and so leaves out what each gains by relaxing.", "The remaining notes are on the crystal's structure and ground state.", "The crystal lies 19 meV per atom above another structure of this formula, one built by analogy in space group I4/mmm."]}}